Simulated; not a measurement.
{"formula": "GeS2", "space_group": "I-42d", "property": "thermal expansion", "method": {"name": "the quasi-harmonic approximation to first order (Grüneisen's relation), by finite displacements in r²SCAN", "program": "The DFT code for the forces and stresses, with our own scripts for the phonons and their sums", "known_error": "In our test of r²SCAN on 31 insulators without moments, mostly simple and all bonded in three dimensions, the mean coefficient near 300 K was typically 9% from the measured one, and nine in ten were within 20%, while the seven whose axes were compared, all uniaxial, were typically 1 × 10⁻⁶/K off along an axis and 4 at worst, which a crystal that expands more may exceed."}, "notes": ["The phonons are frozen waves at 3 special wavevectors, in supercells of up to 24 atoms, with the crystal pulled and pushed by up to 0.8%.", "The modes and the stiffness are kept as at 0 K, so above 300 K a real crystal's coefficient usually rises further than these do.", "The full quasi-harmonic approximation, which lets the crystal soften as it swells and here, as a simplification, takes each frequency as a straight line in the strain, tends to overshoot in insulators.", "The listed modes are at the volume of 0 K, and their Grüneisen parameters are for pressure from all sides. A single mode's is less sure than a group's, above all at a low frequency.", "Left out are defects, melting and other changes of phase, and any anharmonicity beyond the modes' shift with strain.", "A mean coefficient is over the directions, and at one temperature unless a range is named. The bulk moduli are Reuss's bound. Those at 0 and 300 K are the static lattice's at those temperatures' volumes, so they have only the softening that comes from swelling. The modes are grouped by frequency, and their Grüneisen parameters are weighted by heat capacity. Those, the thermal pressures and any compliances are at the volume of 0 K with zero-point motion, and the mean coefficient is the thermal pressure over three times the modulus there.", "Wavevectors q are in the reciprocal axes of the conventional cell.", "The remaining notes are on the crystal's structure and ground state.", "The measured crystal that matches it was made under high pressure, and may be only metastable at normal pressure.", "A real form can lie above another if it is made at high pressure or temperature. DFT can also misrank two forms, as r²SCAN puts rutile above anatase, and hcp Co above bcc.", "The gap in r²SCAN is typically 20 to 30% too narrow, by our tests."], "caution": "Some of these results are doubtful; see the notes after them.", "structure": {"cell": {"a": 5.676, "c": 9.018}, "sites": [["Ge", "4a", 0, 0, 0], ["S", "8d", 0.2283, 0.25, 0.125]], "relaxed_in": "r²SCAN", "starting_structure": "a measured one from the Crystallography Open Database"}, "values": {"mean_linear_expansion_at_300_K_1e-6_per_K": 11.5, "expansion_by_axis_at_300_K_1e-6_per_K": {"a": 16.7, "b": 16.7, "c": 1.0}, "thermal_pressure_by_axis_at_300_K_MPa_per_K": {"a": 0.76, "b": 0.76, "c": 0.85}, "compliances_at_0_K_per_TPa": {"S11 + S12": 57.2, "S13": -31.2, "S33": 56.8}, "mean_linear_expansion_by_temperature_1e-6_per_K": {"100 K": 7.7, "200 K": 10.4, "300 K": 11.5, "400 K": 11.9, "500 K": 12.2, "700 K": 12.4, "1000 K": 12.5, "1300 K": null}, "mean_linear_expansion_from_300_to_1000_K_1e-6_per_K": 12.2, "fully_quasi_harmonic_expansion_at_300_K_1e-6_per_K": 11.9, "mean_gruneisen_parameter_at_300_K": 0.5, "mean_frequency_by_third_of_the_modes_cm-1": {"lowest": 90, "middle": 222, "highest": 392}, "gruneisen_parameter_by_third_of_the_modes": {"lowest": 0.8, "middle": 0.4, "highest": 0.3}, "part_of_mean_expansion_by_third_of_the_modes_1e-6_per_K": {"lowest": 6.6, "middle": 2.9, "highest": 2.0}, "thermal_pressure_at_300_K_MPa_per_K": 0.75, "zero_point_swelling_percent_of_volume": 0.51, "volume_at_300_K_Å3_per_atom": 24.52, "density_at_300_K_g_per_cm3": 3.09, "static_bulk_modulus_GPa": 22, "bulk_modulus_at_0_K_GPa": 22, "bulk_modulus_at_300_K_GPa": 21, "heat_capacity_at_constant_pressure_at_300_K_J_per_K_mol_atoms": 22.0, "specific_heat_at_300_K_J_per_g_K": 0.483, "calculated_wavevectors": [{"at": "q = (1/4, 0, 1/4)", "percent_of_zone": 25.0, "modes_as_cm-1_and_gruneisen_parameter": [[31, 0.8], [37, 1.1], [69, 1.6], [104, 1.1], [106, 0.7], [133, 0.3], [158, 0.5], [160, 0.1], [170, 0.28], [193, 0.23], [306, 0.64], [363, 0.32], [369, 0.3], [374, 0.41], [385, 0.29], [403, 0.36], [404, 0.36], [414, 0.21]]}, {"at": "q = (1/4, 0, 3/4)", "percent_of_zone": 25.0, "modes_as_cm-1_and_gruneisen_parameter": [[59, 1.5], [68, 0.8], [88, 1.5], [110, 0.6], [123, 0.1], [132, 0.5], [139, 0.3], [158, 0.5], [164, 0.2], [176, 0.15], [323, 0.57], [349, 0.46], [372, 0.25], [379, 0.28], [390, 0.32], [402, 0.28], [408, 0.34], [412, 0.33]]}, {"at": "q = (1/2, 1/4, 1/4)", "percent_of_zone": 50.0, "modes_as_cm-1_and_gruneisen_parameter": [[60, 0.5], [69, 1.0], [89, 0.8], [100, 0.4], [111, 0.8], [126, 0.4], [139, 0.4], [155, 0.4], [179, 0.34], [189, 0.27], [324, 0.53], [351, 0.4], [368, 0.27], [374, 0.34], [386, 0.38], [398, 0.39], [409, 0.26], [413, 0.21]]}]}, "measured": ["Measured on GeS2 (amorphous): bulk modulus 13.5 GPa.", "Measured on GeS2 (orthorhombic, Fdd2): density 2.94 g/cm³ (single crystal).", "Measured on GeS2 (orthorhombic, Fdd2): density 2.94 g/cm³ (287 K).", "Measured on GeS2 (phase not stated): heat capacity 15.702 cal/(mol K) (298 K).", "Measured on GeS2 (amorphous): linear thermal expansion coefficient 12 10⁻⁶/K.", "Measured on GeS2 (amorphous): linear thermal expansion coefficient 14 10⁻⁶/K (293 K).", "Measured on GeS2 (amorphous): linear thermal expansion coefficient 7 10⁻⁶/K.", "Measured on GeS2 (amorphous): linear thermal expansion coefficient 12 10⁻⁶/K (300 to 500 K, glass, below Tg).", "Measured: volume 22.88 Å³/atom (diffraction)."], "ground_state": {"method": "r²SCAN", "program": "dft", "energy_above_hull_meV_per_atom": 7, "magnetic_order": "none"}, "notes_on_the_results": {"notes": ["As a check, another set that samples the zone more coarsely (3 special wavevectors, in supercells of up to 24 atoms) gives a mean coefficient of 11.6 × 10⁻⁶/K and a mean Grüneisen parameter of 0.51, both at 300 K. Along an axis the two sets' coefficients differ by up to 0.3 × 10⁻⁶/K. Both sets were chosen by the learned potentials PET-OMAD and PET-MAD, which give 25.1 and 7.9 × 10⁻⁶/K for the mean coefficient at 300 K, on structures that the potentials relaxed and DFT didn't.", "By 1300 K its length along an axis has changed by over 1.7%, beyond which this first-order theory isn't trusted. At face value, and if the crystal stays solid, its mean coefficient is 12.5 × 10⁻⁶/K at 1300 K, which isn't counted as a result.", "In the coarser set of wavevectors, the Grüneisen parameters of the groups of modes differ by up to 0.03, and their mean frequencies by up to 1%.", "No mode at these wavevectors has a negative Grüneisen parameter.", "In DFT the crystal has no imaginary mode at the wavevectors that were calculated for these numbers, near the volume that zero-point motion gives it. It is stable throughout the zone in the learned potentials PET-OMAD, PET-MAD and PET-OMat, on structures that the potentials relaxed and DFT didn't.", "A separate calculation of its harmonic spectrum, by frozen waves, found no imaginary mode at its own wavevectors.", "The remaining notes are on the crystal's structure and ground state.", "Its volume ends 6% larger than in the measured structure from which it began, which is beyond the usual error.", "The crystal lies 7 meV per atom above another structure of this formula, a measured one (COD 2106673) in space group P2_1/c, whose strongest bonds, judged by their lengths, form layers."]}, "run_times": {"this_property": ["The learned potential PET-OMAD, relaxation, and quasi-harmonic phonons in supercells (6-atom unit cell): 71 s on 4 vCPUs (Intel Xeon).", "The learned potential PET-MAD, relaxation, and quasi-harmonic phonons in supercells (6-atom unit cell): 99 s on 4 vCPUs (Intel Xeon).", "The learned potential PET-OMat, relaxation, and quasi-harmonic phonons in supercells (6-atom unit cell): 54 s on 4 vCPUs (Intel Xeon).", "r²SCAN single point, 12 runs (6 atoms, 144 k-points): 4 to 12 s each on 4 vCPUs, summing to 88 s.", "r²SCAN single point, 192 runs (24 atoms): from 8 s (32 k-points) to 20 s (36 k-points) on 16 vCPUs (AMD EPYC), summing to 43 min.", "Together these used 12 vCPU-hours."]}}